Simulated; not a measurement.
{"formula": "HfTiRhIr", "space_group": "F-43m", "property": "plasma frequency and Fermi velocity", "method": {"name": "r²SCAN", "program": "The DFT code and BoltzTraP2 26.3.1", "known_error": "In our tests on 28 metals, its plasma frequencies missed the measured ones by 13% in the median and were mostly too high, most of all in the magnets Fe and FeSn, at 1.7 and 2.6 times the measured."}, "notes": ["BoltzTraP2 interpolated the bands from 256 irreducible k-points. The sums over the Fermi surface are at 300 K, without spin–orbit coupling. The plasma frequency is Drude's, unscreened. All electrons are taken to have one mean free path λ, which isn't calculated. Correlations that make electrons heavier are left out."], "values": {"plasma_frequency_eV": 5.76, "rms_fermi_velocity_1e5_m_per_s": 4.44, "resistivity_times_mean_free_path_1e-16_ohm_m2": 6.85}, "structure": {"cell": {"a": 6.366}, "sites": [["Hf", "4a", 0, 0, 0], ["Ti", "4b", 0.5, 0.5, 0.5], ["Rh", "4c", 0.25, 0.25, 0.25], ["Ir", "4d", 0.75, 0.75, 0.75]], "relaxed_in": "r²SCAN", "starting_structure": "a calculated one from the Alexandria database"}, "ground_state": {"method": "r²SCAN", "program": "dft", "energy_above_hull_meV_per_atom": 94, "magnetic_order": "none"}, "notes_on_the_results": {"notes": ["On their own k-mesh, these sums have 1.04 states per eV and atom at the Fermi level."]}, "run_times": {"this_property": ["r²SCAN single point with band energies, 5 runs (4 atoms, 9×9×9 k-mesh): from 8 s (bands at 47 k-points) to 21 s (bands at 320 k-points) on 4 vCPUs (AMD EPYC), summing to 70 s.", "BoltzTraP2, band interpolation and Boltzmann transport, 3 runs (4 atoms, 4 bands): from 5 s (120 irreducible k-points) to 6 s (256 irreducible k-points) on 4 vCPUs (AMD EPYC), summing to 17 s.", "Together these used 5.8 vCPU-minutes."]}}